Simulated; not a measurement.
{"formula": "AgCuZnSnSe4", "space_group": "I-4", "property": "point defect", "of": {"defect": "Al on Sn's site"}, "method": {"name": "HSE06 supercell at one k-point, with the atoms held where r²SCAN+rVV10 left them after a search in PBEsol, and corrected for its size", "program": "VASP 6.6.1, with our DFT code for the band gap and the permittivities, and pydefect 0.10.1 for the correction", "known_error": "Only two deep acceptors' levels were checked, which were 0.06 and 0.13 eV deeper than measured."}, "notes": ["Charges from +1 to −1 were calculated, in a supercell of 48 atoms whose images lie 10.8 Å apart. There, at one mean-value k-point, away from Γ, VASP relaxed eight defect structures with PBEsol, and then, with r²SCAN+rVV10, the best at each charge that the defect held. A relaxation stops, often at its first step in the second functional, once it is predicted to gain under 4 meV more in the first or 8 meV in the second, and that gain is counted. One that runs out of steps may have up to 50 meV left. The size correction (after Kumagai and Oba) uses a static permittivity of 12.4 to 12.9 by axis, from our DFT code's perturbation theory with r²SCAN. That functional gives this crystal a direct gap of only 0.13 eV, so the permittivity is a rough one, from a coarse k-mesh that avoids the points of high symmetry.", "Only the nearest neighbours are listed, so longer bonds may be left out.", "A shallow level's depth isn't the hybrid's own, since the model takes its mass and permittivity from the study in r²SCAN.", "The remaining notes are on the crystal's structure and ground state.", "r²SCAN+rVV10 puts Cu's and Ag's filled d levels too high, so such a compound's gap is typically 0.6 to 1.1 eV too narrow, and can close."], "caution": "Some of these results are doubtful; see the notes after them.", "values": {"host_band_gap_eV": 0.79, "stable_charges": [0, -1], "transition_levels": [{"charges": "0/-1", "above_valence_band_eV": 0.03, "below_conduction_band_eV": 0.76, "kind": "shallow acceptor"}]}, "structure": {"cell": {"a": 5.804, "c": 11.531}, "sites": [["Ag", "2a", 0, 0, 0], ["Cu", "2c", 0, 0.5, 0.25], ["Zn", "2b", 0, 0, 0.5], ["Sn", "2d", 0, 0.5, 0.75], ["Se", "8g", 0.2257, 0.2497, 0.3727]], "relaxed_in": "r²SCAN+rVV10", "starting_structure": "a calculated one from the Open Quantum Materials Database"}, "ground_state": {"method": "r²SCAN+rVV10", "program": "our DFT code", "energy_above_hull_meV_per_atom": 21, "magnetic_order": "none"}, "notes_on_the_results": {"notes": ["VASP then ran HSE06 on two of the defect's structures and on the perfect cell, with the atoms held. Those are the states that were stable in r²SCAN or might become so, and the hybrid hasn't tested any other charge. The valence-band top is the perfect cell's highest level, moved by r²SCAN's step from its k-point to the true top, and the gap of 0.8 eV is HSE06's by our DFT code. These values leave out spin–orbit coupling, which narrows the ground state's gap by 0.04 eV.", "As the Fermi level rises through the gap, the defect's charge goes from 0 to −1. (0/−1) is shallow: no deeper state of its hole was found, and a hydrogen-like model with a calculated band mass of 0.35 free-electron masses binds it by roughly 0.029 eV. No positive state was found to be stable in the gap.", "Counting from the valence-band top, the study from r²SCAN+rVV10's energies, in the same gap, has (0/−1) shallow, about 0.029 eV from the valence-band top by a hydrogen-like model.", "At a charge of −1, it has 4 Se at 2.40 Å, where Sn had 4 Se at 2.58 Å.", "In HSE06 some of the charge is in a band at a charge of 0, so that state is left out.", "These further numbers aren't settled. A state at a charge of 0 isn't counted, since some of the charge is in a band. If it is counted, then by HSE06's own states, at 0 and −1, (0/−1) lies 0.09 eV above the valence-band top. The energy of so spread a hole depends on the cell. At its one k-point, the perfect crystal's highest filled level lies 0.17 eV below the valence-band top, and the hole gains up to 0.11 eV by exchange with itself."]}, "run_times": {"this_property": ["Our DFT code, r²SCAN single point, 2 runs (8 atoms): 15 s (200 k-points) and 30 s (4×4×4 k-mesh) on 4 vCPUs.", "Our DFT code, r²SCAN single point with band energies, 4 runs (8 atoms): from 11 s (5×5×5 k-mesh, bands at 4 k-points) to 27 s (128 k-points, bands at 97 k-points) on 4 vCPUs (Intel Xeon 6975P-C), summing to 64 s.", "Our DFT code, HSE06 single point with band energies, 2 runs (8 atoms, 75 k-points): 46 s (bands at 3 k-points) and 68 s (bands at 1 k-point) on 16 vCPUs (AMD EPYC).", "Our DFT code, HSE06 single point (8 atoms, 75 k-points): 39 s on 16 vCPUs (AMD EPYC).", "Our DFT code, r²SCAN DFPT permittivity and Born charges with their ground state (8 atoms, 4×4×4 k-mesh): 11 min on 4 vCPUs (Intel Xeon 6975P-C).", "Our DFT code, r²SCAN DFPT Γ-point phonons with their ground state (8 atoms, 4×4×4 k-mesh): 23 min on 4 vCPUs (AMD EPYC 9R45).", "pydefect, finite-size charge corrections, 8 runs: 2 to 3 s each on 4 vCPUs (AMD EPYC), summing to 22 s.", "Its runs, timed or not, include those on the perfect crystal, and the semilocal search for the defect's structures."]}}